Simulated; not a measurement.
{"formula": "Ca2CoIr3", "space_group": "R-3m", "property": "magnetic moments under pressure", "method": {"name": "r²SCAN, from cells of slightly less and more volume with the shape and atoms relaxed, at 0 K", "program": "dft", "known_error": "In our tests of r²SCAN on three strongly magnetic metals, the net moment's fall with pressure was within 12% of the measured one in two of them, but three times too small in YFe₂, and in 29 crystals whose d ln m/d ln V was 1 or more, another meta-GGA found no magnetic order in half, and typically differed by a factor of two in the rest."}, "notes": ["The values leave out spin–orbit coupling.", "The remaining notes are on the crystal's structure and ground state.", "r²SCAN puts the magnetic metals Cr, Fe and Co too low in energy beside many of their compounds, so one that has been made can seem unstable, most of all where that element is among its competing phases.", "r²SCAN can give a metal moments that are too large, or that the real one lacks, and can choose the wrong order."], "values": {"log_moment_slope_with_log_volume": 1.29, "hydrostatic_bulk_modulus_GPa": 150}, "structure": {"cell": {"a": 5.343, "c": 12.512}, "sites": [["Ca", "6c", 0, 0, 0.3757], ["Co", "3a", 0, 0, 0], ["Ir", "9d", 0.5, 0, 0.5]], "relaxed_in": "r²SCAN", "starting_structure": "a calculated one from the Alexandria database"}, "ground_state": {"method": "r²SCAN", "program": "dft", "energy_above_hull_meV_per_atom": 23, "magnetic_order": "ferromagnetic"}, "notes_on_the_results": {"notes": ["With 2% less and more volume (steps of 0.02 in ln V), and the shape and atoms relaxed, in the same magnetic order, the pressure changes by +3.14 and −2.85 GPa, which is a bulk modulus of 150 GPa. Each 1% of volume changes a by 0.28% and c by 0.44%.", "The integral of the spin density's size, which is 0.41 μB per atom, changes by −2.62% when squeezed and by +2.52% when stretched, so d ln m/d ln V is 1.29. The net moment changes by −0.046 and +0.045 μB per formula unit."]}, "run_times": {"this_property": ["r²SCAN relaxation in a fixed cell, 5 runs (6 atoms, 1,024 k-points, spin-polarised): from 12 s (1 step) to 16 s (2 steps) on 16 vCPUs (AMD EPYC), summing to 72 s."]}}